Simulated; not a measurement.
{"formula": "FeCo2", "space_group": "Cmcm", "property": "magnetocrystalline anisotropy and orbital moments", "method": {"name": "r²SCAN with spin–orbit coupling, in the projected form, by second variation, summed by tetrahedra", "program": "dft", "known_error": "On 20 ferromagnetic metals in our tests, given their measured structures and orders, it had the measured easy direction for 16 and the anisotropy constant within a factor of two for 10, but another order can reverse its sign. r²SCAN has no unique form for spins that can tilt. On 60 random magnets with small cells, in the DFT code but with smearing, older PAW data and coarser k-meshes, the spin–orbit part in its multicollinear form, which we trust less, differed from the projected form's by a median of 21%, and had the other sign for 6. In the projected form, second variation came within 10% of self-consistent runs for 56 of the 58 of those that had both."}, "notes": ["Spin–orbit coupling is added to the collinear state by second variation. In r²SCAN the spin moments within atomic spheres are Fe 2.96, Co1 2.02, Co2 2.05 μB. The magnetic atoms are taken to be those of Fe, Co1 and Co2.", "The anisotropy field is 2K/M, the magnetic hardness is √(K/μ₀M²), and the bound on the energy product is for a coercivity as large as that field.", "The anisotropy is for 0 K, and includes the dipolar energy. We haven't tested the orbital moments against measurements.", "An element's sites are numbered as they come in the structure.", "The remaining notes are on the crystal's structure and ground state.", "r²SCAN puts the magnetic metals Cr, Fe and Co too low in energy beside many of their compounds, so one that has been made can seem unstable, most of all where that element is among its competing phases.", "r²SCAN can give a metal moments that are too large, or that the real one lacks, and can choose the wrong order."], "caution": "The crystal's structure or ground state is in some doubt; see the notes after the results.", "values": {"anisotropy_constant_MJ_per_m3": 0.42, "anisotropy_energy_meV_per_magnetic_atom": 0.029, "easy_axis": "c", "hard_axis": "b", "direction_is_clear_of_the_k_point_error": true, "anisotropy_field_T": 0.45, "magnetic_hardness_parameter": 0.31, "bound_on_the_energy_product_kJ_per_m3": 667, "spin_magnetisation_T": 2.3, "orbital_moments_μB": {"spins along c": {"Fe": 0.054, "Co1": 0.073, "Co2": 0.075}, "spins along a": {"Fe": 0.054, "Co1": 0.071, "Co2": 0.073}}}, "structure": {"cell": {"a": 3.989, "b": 12.029, "c": 2.811}, "sites": [["Fe", "4c", 0, 0.0854, 0.25], ["Co", "4c", 0, 0.4173, 0.25], ["Co", "4c", 0, 0.7506, 0.25]], "relaxed_in": "r²SCAN", "starting_structure": "a calculated one from the Alexandria database"}, "ground_state": {"method": "r²SCAN", "program": "dft", "energy_above_hull_meV_per_atom": 41, "magnetic_order": "ferromagnetic"}, "notes_on_the_results": {"notes": ["The easiest direction is c. Spins along a cost 0.0291 meV per magnetic atom more, and along b, the hardest, 0.0334. The barrier between the first two is K = 0.42 MJ/m³, to within about 0.04 from the k-points and how they are summed.", "In meV per magnetic atom, the energy along a less that along c is made of +0.0255 from spin–orbit coupling in second variation with smearing, +0.0017 from removing the smearing and +0.0019 from the dipolar fields between the atoms (without a sample's shape). Half the change in each element's spin–orbit energy is Fe −0.0051, Co +0.0301. That splits what two elements cause together equally between them, and would add up to the first part if second order were exact.", "Orbital moments are means over a site's atoms, projected on orthogonalised (Löwdin) atomic orbitals, in second variation, and positive where parallel to the atom's spin.", "The dipolar part is summed over the spin density of the run without spin–orbit coupling. It leaves out each atom's field on itself, taking an atom to be all the points that lie nearest to it. With touching spheres as the atoms, it would be +0.0018 meV per magnetic atom, in place of +0.0019.", "In its projected form, r²SCAN sees the spin density only along the direction that is being tested, so a tilt of the spins away from that direction has no exchange field.", "The finest k-mesh has 6,240 points. The directions' energies are summed on it by tetrahedra, which have no smearing but converge more slowly with the k-mesh. The density, the spin and orbital moments and the elements' shares have a Gaussian smearing of 0.1 eV. The PAW data and the cutoff, of 561 eV, are the defaults of the DFT code.", "The remaining notes are on the crystal's structure and ground state.", "Another structure of this formula, one from Alexandria in space group P4/mmm, lies 29 meV per atom below the crystal."]}, "run_times": {"this_property": ["r²SCAN single point (6 atoms, 780 k-points, spin-polarised): 27 s on 4 vCPUs (Intel Xeon).", "NumPy and SciPy, dipolar sum over the spin density: 3 s on 4 vCPUs (Intel Xeon).", "r²SCAN single point with force-theorem magnetic anisotropy, continued from the converged state (6 atoms, 780 k-points, 6,240-point k-mesh for the non-self-consistent bands, spin-polarised): 4.5 min on 4 vCPUs (Intel Xeon).", "Together these used 20 vCPU-minutes."]}}